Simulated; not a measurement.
{"formula": "Ba2PdTiO6", "space_group": "Fm-3m", "property": "Seebeck coefficient against doping and temperature", "of": {"carriers": "holes"}, "method": {"name": "Boltzmann equation at a constant relaxation time, on HSE06's bands with spin–orbit coupling, as our own script fitted them to its levels and r²SCAN's", "program": "The DFT code and BoltzTraP2 26.3.1", "known_error": "In our tests on 16 doped crystals with gaps under 1 eV in r²SCAN, it missed 66 measured coefficients by 20 μV/K in the median, and nine in ten by under 70."}, "notes": ["BoltzTraP2 interpolated the bands from 153 k-points that symmetry leaves distinct, and misses further points near the edges by about 1 meV.", "Each mass is that of one parabolic band with as many holes and the same conductivity or Seebeck coefficient.", "While one sign of carrier conducts, the coefficient depends on how the relaxation time changes with energy, and not on its length. The second set of values has scattering in proportion to the density of states, which in doped crystals missed measurements by more, nearly always falling short, and sometimes had the wrong sign.", "Doping only moves the Fermi level in the static crystal's bands, which is crude at 10²¹ per cm³. Phonon drag and polarons are left out, and whether the crystal can be so doped or so heated isn't calculated."], "caution": "Some of these results are doubtful; see the notes after them.", "values": {"net_doping_per_cm3": [1e+18, 1e+19, 1e+20, 1e+21], "seebeck_coefficient_microvolt_per_K": {"300 K": [762, 564, 367, 187], "600 K": [874, 675, 478, 285], "900 K": [916, 718, 519, 322]}, "seebeck_coefficient_with_scattering_by_density_of_states_microvolt_per_K": {"300 K": [702, 504, 307, 125], "600 K": [813, 615, 418, 230], "900 K": [876, 677, 480, 286]}, "conductivity_over_relaxation_time_1e18_per_ohm_m_s": {"300 K": [0.0076, 0.076, 0.75, 7.0], "600 K": [0.0067, 0.067, 0.67, 6.6], "900 K": [0.0064, 0.064, 0.64, 6.3]}, "fermi_level_below_the_valence_band_top_eV": {"300 K": [-0.17, -0.11, -0.05, 0.02], "600 K": [-0.4, -0.28, -0.16, -0.03], "900 K": [-0.64, -0.46, -0.28, -0.1]}, "conductivity_mass_in_electron_masses": {"300 K": [3.7, 3.7, 3.7, 4.0], "600 K": [4.2, 4.2, 4.2, 4.3], "900 K": [4.4, 4.4, 4.4, 4.5]}, "seebeck_mass_in_electron_masses": {"300 K": [8.0, 8.0, 8.0, 8.5], "600 K": [9.5, 9.5, 9.5, 9.7], "900 K": [8.8, 8.8, 8.8, 8.7]}, "highest_power_factor_over_relaxation_time_1e10_W_per_m_K2_s": {"300 K": 24, "600 K": 54, "900 K": 65}, "doping_at_that_power_factor_per_cm3": {"300 K": 1e+21, "600 K": 1e+21, "900 K": 1e+21}, "seebeck_coefficient_at_that_power_factor_microvolt_per_K": {"300 K": 187, "600 K": 285, "900 K": 322}, "gap_of_these_bands_eV": 2.05}, "structure": {"cell": {"a": 8.004}, "sites": [["Ba", "8c", 0.25, 0.25, 0.25], ["Pd", "4a", 0, 0, 0], ["Ti", "4b", 0.5, 0.5, 0.5], ["O", "24e", 0.2534, 0, 0]], "relaxed_in": "r²SCAN", "starting_structure": "a calculated one from the Alexandria database"}, "ground_state": {"method": "r²SCAN", "program": "dft", "energy_above_hull_meV_per_atom": 41, "magnetic_order": "none"}, "notes_on_the_results": {"notes": ["The bands are r²SCAN's, corrected by a fit to HSE06's own levels at 72 k-points. Near the edges the fit misses a point that is left out of it by about 8 meV, on average.", "The bands have a gap of 2.05 eV, against a gap of 0.83 eV in r²SCAN with spin–orbit coupling.", "Within 0.3 eV of their top, the valence bands have maxima at X (3 valleys), at a point near k = (0.71, 0, 0) (6 valleys, 0.11 eV lower), at Γ (one valley, 0.16 eV lower), at Γ (one valley, 0.18 eV lower) and further off at other points. Here k is in the reciprocal axes of the conventional cell. Near the valence band's top the fit misses one of HSE06's own levels by 36 meV, so a valley there may be only the fit's, and the holes' masses and coefficients may be well off. Valleys with a barrier of under 15 meV between them count as one.", "The highest power factor is sought among the dopings of 10¹⁷ to 10²¹ per cm³ that give the coefficient the carriers' own sign, and leave the Fermi level within 0.5 eV of the gap. At 300, 600 and 900 K it is still rising at one of those limits.", "The remaining notes are on the crystal's structure and ground state.", "In our tests on compounds of Rh, Ir, Pd, Pt or Au with oxygen or a halogen, so narrow a gap in r²SCAN was typically 45 to 65% narrower than HSE06's, which may itself be too wide."]}, "run_times": {"this_property": ["r²SCAN+SOC single point with band energies, 3 runs (10 atoms, 5×5×5 k-mesh): from 6 s (bands at 74 k-points) to 14 s (bands at 101 k-points) on 16 vCPUs, summing to 31 s.", "r²SCAN+SOC single point with band energies, 2 runs (10 atoms, 5×5×5 k-mesh): 20 s (bands at 4 k-points) and 27 s (bands at 16 k-points) on 4 vCPUs (Intel Xeon).", "Gaussian-process model of a hybrid's correction to the bands, 4 runs: 1 to 2 s each on 4 vCPUs (AMD EPYC), summing to 5 s.", "HSE06+SOC single point with band energies, 3 runs (10 atoms, 3×3×3 k-mesh, light settings): from 43 s (bands at 20 k-points) to 94 s (bands at 28 k-points) on 16 vCPUs (Intel Xeon), summing to 3.2 min.", "BoltzTraP2, band interpolation and Boltzmann transport (10 atoms, 11 bands, 153 irreducible k-points): 10 s on 4 vCPUs (AMD EPYC).", "BoltzTraP2, band interpolation and search for valleys (10 atoms, 11 bands, 153 irreducible k-points): 12 s on 4 vCPUs (AMD EPYC).", "Together these used 65 vCPU-minutes."]}}